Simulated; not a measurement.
{"formula": "Ba3SrF8", "space_group": "I4/mmm", "property": "relaxed structure and formation energy", "method": {"name": "r²SCAN", "program": "dft", "known_error": "On oxides and halides in our tests, it missed measured formation enthalpies by 0.07 eV per atom and volumes by 1% on average. Its competing phases and elements may have used any of our builds. Put on one zero, their energies agreed within 0.13 meV per atom in nine of ten, but about one magnetic run in fifty ended in another state."}, "notes": ["A learned potential took the relaxation's first steps, and DFT finished it. No distortion of lower symmetry was looked for, except any that an order of spins or orbitals brings, so the crystal may be unstable against one.", "The hull is built from a list of measured and predicted phases of these elements, in the same method. Most of those were relaxed by a learned potential and then loosely by DFT, which in a few left the potential's cell as it was.", "A label such as Ba1 counts that element's sites, in the structure's order.", "The formation energy is relative to bcc Ba, fcc Sr (ferromagnetic in r²SCAN, unlike the real metal; the moments lower that metal by about 8 meV per Sr atom) and F₂ molecules.", "Our list of phases has no other structure of this formula, so none was compared.", "The gap of a halide in r²SCAN is typically 25 to 35% too narrow, by our tests."], "values": {"formation_energy_eV_per_atom": -4.188, "energy_above_hull_meV_per_atom": 10, "cohesive_energy_eV_per_atom": 5.43, "band_gap_eV": 7.29, "gap_is_direct": false, "least_direct_gap_eV": 7.45, "density_g_per_cm3": 4.78, "volume_Å3_per_atom": 18.86, "magnetic_order": "none", "dimensions_of_bonding": 3, "is_polar": false, "nearest_neighbours_Å": {"Sr–F": 2.55, "Ba–F": 2.67}, "neighbours": {"Ba1": "8 F at 2.67 Å [BaF₈ cube]", "Ba2": "8 F at 2.67 Å [BaF₈ cube]", "Sr": "8 F at 2.55 Å [SrF₈ cube]", "F": "1 Sr at 2.55 Å and 3 Ba at 2.67 Å"}, "lowest_mixture_of_other_formulas": [{"formula": "BaF2", "space_group": "Fm-3m", "share_of_atoms": 0.75, "formation_energy_eV_per_atom": -4.183, "structure_is_from": "the Materials Project"}, {"formula": "SrF2", "space_group": "Fm-3m", "share_of_atoms": 0.25, "formation_energy_eV_per_atom": -4.24, "structure_is_from": "the Materials Project"}], "energy_above_that_mixture_meV_per_atom": 10}, "structure": {"cell": {"a": 6.097, "c": 12.177}, "sites": [["Ba", "2a", 0, 0, 0], ["Ba", "4d", 0, 0.5, 0.25], ["Sr", "2b", 0, 0, 0.5], ["F", "16m", 0.2416, 0.2416, 0.3788]], "relaxed_in": "r²SCAN", "before_relaxation": {"source": "a calculated one, made by putting other elements into a structure from the Materials Project or the Crystallography Open Database and relaxing it with the learned potential PET-OMat", "space_group": "I4/mmm", "cell": {"a": 6.184, "c": 12.358}, "sites": [["Ba", "2a", 0, 0, 0], ["Ba", "4d", 0, 0.5, 0.25], ["Sr", "2b", 0, 0, 0.5], ["F", "16m", 0.2418, 0.2418, 0.3787]]}}, "notes_on_the_results": {"notes": ["Through its 8 F, each Ba shares edges with 8 Ba and 4 Sr. Through its 8 F, Sr shares edges with 12 Ba.", "The relaxed crystal is itself among the listed phases, one from Alexandria.", "No moments survive from a start with parallel spins.", "The band gap is indirect, from a point near k = (0.48, 0, 0) to Γ. The least direct gap lies at Γ. Here k is in the reciprocal axes of the conventional cell."]}, "run_times": {"relaxation_and_ground_state": ["r²SCAN single point, 2 runs (12 atoms): 12 s (200 k-points) and 13 s (75 k-points, spin-polarised) on 4 vCPUs (AMD EPYC).", "r²SCAN relaxation (12 atoms, 75 k-points, 4 steps): 12 s on 4 vCPUs (AMD EPYC).", "r²SCAN single point with band energies, 3 runs (12 atoms, 75 k-points): from 10 s (bands at 27 k-points) to 13 s (bands at 50 k-points) on 4 vCPUs (AMD EPYC), summing to 34 s.", "Together these used 4.7 vCPU-minutes."]}}